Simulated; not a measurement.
{"formula": "Mn2SiS4", "space_group": "Pnma", "property": "magnetic ordering temperature, exchange couplings and magnons", "method": {"name": "r²SCAN linear response, with a classical Monte Carlo", "program": "The DFT code and UppASD 6.0.2"}, "notes": ["The spins are turned slightly, with all the electrons free to relax, and the energy is mapped on E = −Σ J e·e over pairs of unit vectors, so a positive J favours parallel spins.", "The magnons are from linear spin-wave theory without anisotropy.", "The Curie–Weiss temperature is much rougher than an ordering temperature, and can have the wrong sign where couplings compete.", "A coupling's neighbours are the number of such pairs that an atom of its first site has, on average.", "With the same couplings, quantum spins S would have mean-field and Curie–Weiss temperatures (S + 1)/S times as large as these classical ones.", "An element's sites are numbered as they come in the structure.", "The remaining notes are on the crystal's structure and ground state.", "r²SCAN can choose the wrong magnetic order, or give one to a crystal that really has none."], "caution": "Some of these results are doubtful; see the notes after them.", "structure": {"cell": {"a": 12.618, "b": 7.379, "c": 5.921}, "sites": [["Mn", "4a", 0, 0, 0], ["Mn", "4c", 0.2293, 0.25, 0.4904], ["Si", "4c", 0.4102, 0.25, 0.9074], ["S", "4c", 0.0663, 0.25, 0.7373], ["S", "4c", 0.4075, 0.25, 0.2629], ["S", "8d", 0.1669, 0.5225, 0.2538]], "relaxed_in": "r²SCAN", "starting_structure": "a measured one from the Crystallography Open Database"}, "values": {"neel_temperature_K": 110, "mean_field_temperature_K": 193, "curie_weiss_temperature_K": -323, "model_keeps_the_order": true, "magnon_bandwidth_meV": 30, "fastest_magnon_speed_km_per_s": 6.2, "slowest_magnon_speed_km_per_s": 2.6, "mean_spins_with_what_they_induce_μB": {"Mn1": 4.94, "Mn2": 4.91}, "chief_couplings": [{"pair": "Mn1–Mn1", "distance_Å": 3.69, "neighbours": 2, "spins": "parallel", "J_meV": -3.3}, {"pair": "Mn1–Mn2", "distance_Å": 3.88, "neighbours": 2, "spins": "parallel", "J_meV": -2.3}, {"pair": "Mn1–Mn2", "distance_Å": 4.5, "neighbours": 2, "spins": "opposed", "J_meV": -10.4}, {"pair": "Mn1–Mn2", "distance_Å": 4.57, "neighbours": 2, "spins": "opposed", "J_meV": -12.5}, {"pair": "Mn2–Mn2", "distance_Å": 4.76, "neighbours": 4, "spins": "opposed", "J_meV": -8.8}, {"pair": "Mn2–Mn2", "distance_Å": 6.86, "neighbours": 2, "spins": "parallel", "J_meV": -2.7}]}, "measured": ["The measured magnetic order is antiferromagnetic, at 2 K, from magnetisation curves, on a polycrystal (Nhalil et al., arXiv:1905.01037, 2019).", "A real order can be non-collinear, or repeat over a longer distance than any of the few arrangements that are calculated."], "ground_state": {"method": "r²SCAN", "program": "dft", "energy_above_hull_meV_per_atom": 0, "magnetic_order": "antiferromagnetic"}, "notes_on_the_results": {"notes": ["In this calculation it is an insulator. The moment on S2 (0.17 μB) counts as induced, and not as a spin. Induced moments are by Hirshfeld's partitioning.", "All of one atom's couplings add up to: Mn1 +26.4, Mn2 +64.2 meV. In such a sum each counts as positive where it favours this order. The model fades them out between 7 and 14 Å, and each sum is of the faded ones, though the chief couplings are given whole. In the model, parallel spins lie 64 meV per spin above this order, with the structure held.", "In the model this order is stable against every small turn, so no spiral, canting or other order lies lower.", "Couplings that oppose this order cancel 30% of those that favour it. The Monte Carlo's figure is sensitive to errors in that share.", "The response is on a k-mesh of 40 points, with a smearing of 0.05 eV.", "For Cr, Mn, Fe and Ni, r²SCAN's couplings are usually too strong (judging by Alaei et al., arXiv:2504.15764). Classical spins order too low, which partly hides that in the temperature.", "The remaining notes are on the crystal's structure and ground state.", "Without a U, the gap in r²SCAN of a compound with moments on an open d shell can be several times too narrow."]}, "run_times": {"this_property": ["r²SCAN single point (28 atoms, 36 k-points, spin-polarised, light settings): 11 s on 16 vCPUs (AMD EPYC).", "r²SCAN single point with exchange couplings (28 atoms, 40 k-points, spin-polarised): 5.2 min on 16 vCPUs (Intel Xeon).", "UppASD, classical Heisenberg Monte Carlo temperature scan with the model's ground state and spin waves (8 spins and 696 couplings per cell, supercells of some thousands of spins): 2.6 min on 2 vCPUs (AMD EPYC).", "Together these used 91 vCPU-minutes."]}}